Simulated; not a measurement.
{"property": "capture of carriers at a defect's level", "host": "monoclinic HfO₂", "formula": "HfO2", "space_group": "P2_1/c", "defect": "La on a site of Hf next to Lu on a site of Hf", "symbol": "La_Hf–Lu_Hf", "level": "(+1/0)", "series": ["Capture at the levels of La_Hf–Lu_Hf in monoclinic HfO₂", "Capture at the (+1/0) level of La_Hf in monoclinic HfO₂, alone and with a neighbouring defect", "Capture at the (+1/0) level of Lu_Hf in monoclinic HfO₂, alone and with a neighbouring defect"], "method": "Every value is calculated by DFT, and not measured, in our plane-wave PAW DFT code. Each is under its method's name: the screened hybrid HSE06; DD-r²SCAN, which is r²SCAN with a share of 1/ε∞ = 0.22 of unscreened exact exchange; the middle-range hybrid HISS; or plain r²SCAN, whose gap is too narrow. The cell has 144 sites, on r²SCAN's lattice, with one mean-value k-point and smooth cutoffs centred on 510 eV (HSE06 and HISS) and 540 eV (DD-r²SCAN and r²SCAN). Each charge's start came from a search of many sites, shapes and spins in r²SCAN and HSE06, on an earlier build. HSE06 relaxed those starts. To find two states that a downhill path joins, one charge's structure is then given the other charge and relaxed. Each method relaxed both states at those spins, and followed each along the line through the minima, with closed shells kept unpolarised. Lower electronic states were searched for at both minima's structures, and not at the other points. The points take a looser SCF tolerance than the default, which moved a test's energy by under 0.2 meV. Where the carrier leaves its orbital on the defect, the difference of the two curves is extended as a straight line. Levels have Kumagai and Oba's correction (Phys. Rev. B 89, 195205), and count from that method's own band edges. The ions beyond the cell are added, as a second vibration that a point charge displaces, to the relaxation energies, Huang–Rhys factors, light, barriers and cross-sections. Cross-sections follow Alkauskas, Yan and Van de Walle (Phys. Rev. B 90, 075202), on each method's anharmonic curves. All take HSE06's electron–phonon coupling with the bands within 26 meV of the edge, uncorrected for the cell's charge, and a point charge's Sommerfeld factor at HSE06's harmonic mean mass. That analysis is by our own code. There is no spin–orbit coupling, dispersion term, vibrational entropy or narrowing of the gap by vibrations.", "lab_check": {"result": "This kind missed most of the marks that were set before it was compared with measurements. Only its levels passed. The figures are HSE06's, mostly for Si, Ge and GaN, and no gate oxide or silicon nitride was checked.", "levels": "Passed in HSE06 and DD-r²SCAN, and missed in the other two. 55 of 57 were found, and missed by 0.13 eV on average (10% of the gap), and by up to 0.67. DD-r²SCAN's missed by 0.13, HISS's by 0.18 and r²SCAN's by 0.28. Differences within a host missed by 0.14 eV, which is 90% of their mean size, though those over 0.2 eV had the right sign in 93% of pairs. The only three in oxides (Ga₂O₃ and ZnO) were all about 0.4 eV too shallow (34 to 71% of their depth). HSE06's gaps of GaN and AlN are 8% too narrow, and the other hybrids' 5 to 16% too wide. Oxides' gaps may be further off.", "relaxation_energies": "Missed. 20 were too large by 0.17 eV on average (53% of the measured mean), as an offset and not a factor, and the other hybrids' were larger still. In GaN about 0.07 eV of that comes from how the measured ones are defined. Changes within a host were good to 28%, and those over 0.1 eV had the right sign in 96% of pairs. Ten phonon energies were 37% too low, largely as they leave out the ions beyond the cell.", "light": "Missed. All 16 energies were too low, by 0.45 eV on average (17%; DD-r²SCAN's missed by 12% and HISS's by 11%) and by up to 1.3 in ZnO, though changes over 0.2 eV within a host all had the right sign. Ten widths in GaN were within 11% on average, but their order was unreliable.", "cross_sections": "Missed badly. 30 of 44 got a value. The 16 that release under three times their relaxation energy were off by a median factor of 10, and by up to 10⁵. The other 14 were off by a median factor of about 6,000, and by up to 10¹⁰ or more, nearly all too low, as were all 7 at attractive centres.", "barriers": "Missed. The cross-sections' own had a value for only 11, which missed by 0.02 eV on average, or as much as their size. Of the 16 classical barriers on the curves, 8 were under 0.1 eV, and the rest were 0.12 to 2.3 eV. So a high barrier or a small cross-section here doesn't show that the real capture is slow."}, "known_error": "A random sample, of 69 levels of 25 defects, was repeated in HSE06 in a cell about twice as large, at one k-point. In gaps over 2 eV the levels moved by 0.3% of the gap on average, the relaxation energies by 1.5% of their mean and the barriers by 5% of theirs. In narrower gaps those were 1.3%, 7% and 27%, the last mostly in a few cases. Cross-sections typically moved under twofold, but at worst by over 10⁵ (in Ge). By the later, fuller set of those repeats, about one in nine distances between the minima, and one in seven Huang–Rhys factors, moved by 10% or more. Searching 26 crossings in all coordinates changed their barriers by about 20% of their mean, and lowered 5 by over 0.1 eV. In a small cell, VASP's HSE06 repeated 172 sums of the two relaxation energies to 0.3% of their mean in the wider gaps, and to 0.5% in the narrower. In one more it ended in another electronic state, and was 55% higher. A barrier that rests on an extended curve is rough. Searching 61 defects again, with three times the random moves, found a lower state at 7 of their 183 stable charges (4%).", "definitions": "Q is the mass-weighted distance along the straight line from the higher charge's minimum (x = 0) to the lower's (x = 1). A charge's relaxation energy is its energy at the other's structure above its own minimum. Its phonon energy is from the cell's curvature along Q about that minimum, and its Huang–Rhys factor counts the phonons in its relaxation. A barrier on the curves is the least classical energy at which the two states meet, with the carrier at its band's edge. Tunnelling or a crossing off the line can make a real activation energy far lower, and a repulsive centre's field adds to it. Marcus's is (released − λ)²/4λ, for the mean relaxation energy λ, where the two are within twofold. A capture is inverted if it releases more than the final charge's relaxation energy. Light's energies are vertical ones, between the level and that band's edge. They're given where they lie in the gap and both charges keep the carrier on the defect, and don't show that it glows. A width is at half height, for a Gaussian. It takes one vibration along the line for all those in the cell, and so is narrower than they would give wherever soft and stiff ones both take part. A cross-section is for direct capture by many phonons alone, into one final structure, and is the coefficient over √(3kT/m), with the density-of-states mass. It leaves out capture through excited or hydrogen-like states, other vibrations, Auger capture and light, so a real one can be far larger. The carrier is taken to be in its band, though many oxides trap holes by themselves. A host's atom between the sites, with an empty site beside it, has sometimes just swung aside by about 1 Å, with its bonds whole. A small v is a vacancy.", "notes_with_values_in_HSE06_unless_they_name_another_method": ["In this host HSE06 traps a hole with no defect, about 0.11 eV from its band's edge. So a defect binds one only by as much as its level is deeper than that."], "band_gap_eV": {"HSE06": 5.72, "DD-r²SCAN": 6.58, "HISS": 6.58, "r²SCAN": 4.59}, "level_above_valence_band_eV": {"HSE06": 0.61, "DD-r²SCAN": 1.05, "HISS": 1.04, "r²SCAN": 0.01}, "distance_between_the_minima_u½Å": {"HSE06": 3.5, "DD-r²SCAN": 3.54, "HISS": 3.52, "r²SCAN": 3.17}, "longest_move_of_an_atom_Å": {"HSE06": 0.24, "DD-r²SCAN": 0.25, "HISS": 0.26, "r²SCAN": 0.2}, "part_of_each_relaxation_energy_from_ions_beyond_the_cell_eV": 0.28, "states": [{"charge": 1, "net_spin_μB": 1, "structure_in_HSE06": "One La lies on a 7-fold site of Hf, with 7 O at 2.25 to 2.45 Å. One Lu lies on a 7-fold site of Hf, with 7 O at 2.11 to 2.35 Å. Those two atoms are 3.52 Å apart. Of the host's other atoms, these have drawn together: O–O from 2.79 to 1.45 Å. Of the host's other atoms, these have drawn apart: Hf–O from 2.14 to 3.21 Å.", "relaxation_is_a_rough_one_from_an_extended_curve_in": "HSE06, DD-r²SCAN and r²SCAN", "relaxation_energy_eV": {"HSE06": 1.1, "DD-r²SCAN": 1.23, "HISS": 1.3, "r²SCAN": 0.68}, "phonon_energy_meV": {"HSE06": 27, "DD-r²SCAN": 28, "HISS": 29, "r²SCAN": 21}, "Huang_Rhys_factor": {"HSE06": 34.0, "DD-r²SCAN": 38.0, "HISS": 38.0, "r²SCAN": 22.0}}, {"charge": 0, "net_spin_μB": 0, "structure_in_HSE06": "One O lies between the sites, with 1 O at 1.45 Å, 1 Hf at 2.18 Å and 1 Lu at 2.20 Å. One La lies on a 7-fold site of Hf, with 7 O at 2.24 to 2.45 Å. One Lu lies on a 7-fold site of Hf, with 7 O at 2.10 to 2.36 Å. A 3-fold site of O is empty, 1.00 Å from the O, 3.52 Å from the La and 2.22 Å from the Lu.", "relaxation_energy_eV": {"HSE06": 1.57, "DD-r²SCAN": 1.64, "HISS": 1.73, "r²SCAN": 1.23}, "phonon_energy_meV": {"HSE06": 29, "DD-r²SCAN": 29, "HISS": 30, "r²SCAN": 28}, "Huang_Rhys_factor": {"HSE06": 48.0, "DD-r²SCAN": 50.0, "HISS": 51.0, "r²SCAN": 37.0}}], "electron_capture": {"reaction": "La_Hf–Lu_Hf(+1) + e⁻ → La_Hf–Lu_Hf(0)", "centre": "attractive", "energy_released_eV": {"HSE06": 5.11, "DD-r²SCAN": 5.53, "HISS": 5.54, "r²SCAN": 4.58}, "barrier_rests_on_an_extended_curve_in": "DD-r²SCAN and r²SCAN", "Marcus's_barrier_eV": {"HSE06": "over 2.5", "DD-r²SCAN": "over 2.5", "HISS": "over 2.5", "r²SCAN": "over 2.5"}, "emitted_light_eV": {"HSE06": 3.54, "DD-r²SCAN": 3.89, "HISS": 3.81, "r²SCAN": 3.35}, "its_width_at_0_K_eV": {"HSE06": 0.62, "DD-r²SCAN": 0.63, "HISS": 0.65, "r²SCAN": 0.57}, "doubts_on_the_cross_section": "In HSE06 the capture releases over three times its relaxation energy, where one vibration gives far too little, and other routes usually take over. An attractive centre often captures much faster through its hydrogen-like states.", "direct_multiphonon_cross_section_at_300_K_cm²": {"HSE06": "under 1e-24", "DD-r²SCAN": "under 1e-24", "HISS": "under 1e-24", "r²SCAN": "under 1e-24"}, "in_HSE06": {"coupling_eV_per_u½Å": 0.02, "coupling_taken_at": "La_Hf–Lu_Hf(+1)", "Sommerfeld_factor_at_300_K": 10.0}}, "hole_capture": {"reaction": "La_Hf–Lu_Hf(0) + h⁺ → La_Hf–Lu_Hf(+1)", "centre": "neutral", "energy_released_eV": {"HSE06": 0.61, "DD-r²SCAN": 1.05, "HISS": 1.04, "r²SCAN": 0.01}, "barrier_rests_on_an_extended_curve_in": "HSE06, DD-r²SCAN and r²SCAN", "barrier_on_the_curves_eV": {"HSE06": 0.07, "DD-r²SCAN": 0.01, "HISS": 0.02}, "Marcus's_barrier_eV": {"HSE06": 0.1, "DD-r²SCAN": 0.03, "HISS": 0.04, "r²SCAN": 0.23}, "absorbed_light_that_frees_the_carrier_eV": {"HSE06": 2.18, "DD-r²SCAN": 2.69, "HISS": 2.77, "r²SCAN": 1.23}, "direct_multiphonon_cross_section_at_300_K_cm²": {"HSE06": 3.1e-16, "DD-r²SCAN": 2.8e-15, "HISS": 1.9e-15, "r²SCAN": 2.6e-18}, "its_range_among_the_hybrids_in_decades": 1.0, "in_HSE06": {"coupling_eV_per_u½Å": 0.009, "coupling_taken_at": "La_Hf–Lu_Hf(+1)", "Sommerfeld_factor_at_300_K": 1.0, "coefficient_at_300_K_cm³_per_s": 2.1e-09, "cross_section_cm²": {"150 K": 2.1e-16, "450 K": 3.8e-16}, "its_activation_energy_near_300_K_eV": 0.02}}, "agreement_between_methods": {"the_level_lies": {"in the gap's lower half": "HSE06, DD-r²SCAN, HISS and r²SCAN"}, "the_lower_barrier_on_the_curves_is": {"the hole's": "HSE06, DD-r²SCAN, HISS and r²SCAN"}, "the_electron's_capture_is": {"inverted": "HSE06, DD-r²SCAN, HISS and r²SCAN"}, "the_hole's_capture_is": {"not inverted": "HSE06, DD-r²SCAN, HISS and r²SCAN"}, "range_of_λ_among_the_hybrids_as_percent_of_its_mean": 13}, "atoms_in_HSE06": {"orbital_that_takes_the_carrier": "By Löwdin's projections at x = 0.5 and one k-point, which can make like atoms differ, it has 42% on O9 (mostly p) and 32% on O13 (mostly p), and 9% on the half of the atoms that is furthest from the defect.", "bonds_and_near_distances_that_change_most_Å_from_+1_to_0": ["O9–O13 2.09 → 2.42", "O15–Hf2 2.112 → 2.239", "O9–La1 2.366 → 2.243", "O13–Hf3 2.198 → 2.083", "Hf2–O13 2.415 → 2.328", "Hf1–O14 2.064 → 2.143", "Hf2–O9 2.048 → 1.976"], "columns": "atom | place at x = 0, in Å from the defect's middle | move to x = 1, in Å | moments at x = 0 and 1, in μB | Bader charges likewise", "nearest_atoms": ["La1 | 1.13 1.34 0.18 | -0.07 0.02 0.00 | 0.04 0.00 | 2.20 2.18", "Lu1 | -1.13 -1.34 -0.18 | 0.00 0.00 -0.01 | 0.00 0.00 | 2.22 2.22", "O1 | -3.02 -2.20 -0.50 | 0.00 0.00 0.00 | 0.00 0.00 | -1.37 -1.37", "O2 | -0.41 -2.72 1.30 | 0.00 0.00 -0.01 | 0.00 0.00 | -1.40 -1.41", "O3 | -2.30 0.50 -0.48 | 0.00 0.00 0.00 | 0.00 0.00 | -0.75 -0.75", "O4 | 0.01 -2.76 -1.41 | 0.00 -0.01 0.00 | 0.00 0.00 | -1.40 -1.41", "O5 | 0.26 -0.12 -1.44 | -0.01 -0.01 -0.02 | 0.00 0.00 | -1.40 -1.40", "O7 | 2.29 3.14 -0.51 | -0.02 0.02 -0.01 | 0.00 0.00 | -1.34 -1.34", "O8 | -2.25 -0.07 -1.81 | -0.01 0.01 0.00 | 0.00 0.00 | -0.76 -0.76", "O9 | 3.26 0.40 0.59 | -0.24 -0.04 -0.01 | 0.48 0.00 | -1.05 -1.35", "O10 | 1.86 2.15 2.29 | 0.00 0.01 0.00 | 0.01 0.00 | -1.35 -1.35", "O12 | -0.59 2.64 1.31 | -0.05 0.03 0.02 | 0.01 0.00 | -1.39 -1.40", "Hf1 | 3.56 1.11 2.57 | 0.01 -0.07 -0.11 | 0.00 0.00 | 2.75 2.76", "Hf2 | 4.04 -1.26 -0.31 | -0.02 0.11 0.10 | 0.00 0.00 | 2.77 2.76", "O13 | 5.12 -0.02 1.46 | 0.12 -0.06 0.01 | 0.39 0.00 | -1.15 -1.41", "O14 | 4.22 2.55 3.89 | 0.00 -0.02 -0.04 | 0.00 0.00 | -1.40 -1.41", "O15 | 5.08 -2.70 -1.45 | 0.00 0.01 0.02 | 0.00 0.00 | -1.41 -1.41", "Hf3 | 5.78 -1.57 2.87 | 0.01 0.03 -0.02 | 0.02 0.00 | 2.77 2.77"]}, "curves_in_HSE06": {"columns": "x | Q in u½Å | the cell's energy in eV above its own minimum, of La_Hf–Lu_Hf(+1) | of La_Hf–Lu_Hf(0). Brackets mark a point that the curve leaves out, as one charge's electrons are changing their state there or before it, and a dash one that wasn't obtained.", "points": ["-1.40 | -4.92 | 2.619 | (7.952)", "-1.06 | -3.72 | 1.420 | 5.862", "-0.72 | -2.53 | 0.621 | 4.000", "-0.38 | -1.34 | 0.163 | 2.513", "0.00 | 0.00 | 0.000 | 1.284", "0.25 | 0.87 | 0.062 | 0.712", "0.50 | 1.75 | 0.232 | 0.312", "0.75 | 2.62 | 0.475 | 0.077", "1.00 | 3.50 | (0.604) | 0.000", "1.34 | 4.67 | (0.731) | 0.137", "1.70 | 5.96 | (1.171) | 0.598", "2.08 | 7.27 | (1.947) | 1.401", "2.47 | 8.63 | (3.118) | 2.602"]}, "host_crystal": {"primitive_cell_Å": ["5.1136 0.0000 -0.0068", "0.0000 5.1816 0.0000", "-0.8647 0.0000 5.2237"], "supercell_matrix": [[-1, 2, -1], [1, 2, 1], [2, -1, -1]], "nearest_image_Å": 12.4, "means_over_directions_in_r²SCAN": {"optical_permittivity": 4.55, "static_permittivity": 17.6, "mean_longitudinal_optical_phonon_meV": 83}, "masses_of_one_band_and_valley_in_HSE06": {"electron": {"density_of_states": 1.6, "harmonic_mean": 1.3}, "hole": {"density_of_states": 3.1, "harmonic_mean": 2.7}}}, "run_times": ["HSE06 relaxation and search for lower electronic states in our DFT code, 3 runs (144 atoms): 32 to 52 s each on one H100.", "HSE06 in our DFT code: both charges' relaxations, the points of both curves, and the searches for lower electronic states (144 atoms): 257 s on one H100.", "HSE06 relaxation of the perfect supercell, and band edges in the primitive cell, in our DFT code (144 atoms): 19 s on one H200.", "HSE06 electron–phonon couplings with the band edges in our DFT code (144 atoms): 110 s on one H100.", "DD-r²SCAN in our DFT code: both charges' relaxations, the points of both curves, and the searches for lower electronic states (144 atoms): 328 s on one H100.", "DD-r²SCAN relaxation of the perfect supercell, and band edges in the primitive cell, in our DFT code (144 atoms): 17 s on one H200.", "HISS in our DFT code: both charges' relaxations, the points of both curves, and the searches for lower electronic states (144 atoms): 282 s on one H100.", "HISS relaxation of the perfect supercell, and band edges in the primitive cell, in our DFT code (144 atoms): 49 s on one H200.", "r²SCAN in our DFT code: both charges' relaxations, the points of both curves, and the searches for lower electronic states (144 atoms): 1,269 s on 32 vCPUs (Intel Xeon 6975P-C).", "r²SCAN relaxation of the perfect supercell, and band edges in the primitive cell, in our DFT code (144 atoms): 20 s on 32 vCPUs (AMD EPYC)."]}